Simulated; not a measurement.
{"series": "On fluorinated β-Ga₂O₃(010), with 11.6 F per nm², one Ga atom takes 1 of an anionic ligand in exchange for the surface's halide", "what_changes": "the ligand", "about": "These values are gathered from the members' own records, and the series may have further members that aren't given here. A pair of members is compared in the methods that have both. The methods disagree on it if two put it in opposite orders, each by more than any stated margin, and it's otherwise too close to tell if one is within that margin. Signs are counted likewise. A percentage is null where the mean size is within the margin. Agreement between methods doesn't show that they're right.", "quantities": [{"quantity": "the energy to take up the last ligand from its acid, in eV", "methods_and_checks": ["A model of a step in thermal atomic layer etching. Materials and reagents are varied systematically, so this pair needn't be a known or workable etch. Each value is the energy of its equation's right side less the left, so a large positive one is a very unfavourable step. What isn't in square brackets is a gas. Each gas is the one written molecule, though some would condense or form dimers, as those of Al and Ga do strongly. Plane-wave PAW DFT, with no zero-point terms. Learned potentials proposed the structures, r²SCAN+rVV10 converged them, and any other method is a single point on those. RPBE has no dispersion term, so can put a state that dispersion binds, as it does a large adsorbed molecule, far too high. This sort missed our check against the temperatures at which chlorosilanes and TiCl₄ begin to etch fluoride powders, which tests only an order. Over 17 cases, the energy of an atom's whole removal from one flat face in r²SCAN+rVV10 put 28 of 38 like pairs (74%) in the measured order, where the mark was 75% and chance gives 50%. Those cases rest on seven slabs, and no other ligand or sort of surface was tested. With two or more ligands on the atom, one search alone can miss a far lower form. "], "members": [{"member": "Br", "note": "[surface] + HBr → [Ga with 1 Br] + HF. The whole face can rebuild to a lower form.", "r²SCAN+rVV10": -0.59, "HSE06-D3(BJ)": -0.79, "rev-vdW-DF2": -0.59, "RPBE": -0.39, "ωB97M-V": -0.58}, {"member": "CF₃COO", "note": "[surface] + CF₃COOH → [Ga with 1 CF₃COO] + HF. The whole face can rebuild to a lower form.", "r²SCAN+rVV10": -1.01, "HSE06-D3(BJ)": -0.97, "rev-vdW-DF2": -0.82, "RPBE": -0.36, "ωB97M-V": -1.01}, {"member": "CH₃", "note": "[surface] + CH₄ → [Ga with 1 CH₃] + HF. With 1 CH₃, 3 of the surface's own F have gone to new sites, and that state's energy includes this, on which the methods can differ much. The whole face can rebuild to a lower form.", "r²SCAN+rVV10": 1.06, "HSE06-D3(BJ)": 0.69, "rev-vdW-DF2": 0.76, "RPBE": 0.57, "ωB97M-V": 1.0}, {"member": "CH₃COO", "note": "[surface] + CH₃COOH → [Ga with 1 CH₃COO] + HF. The whole face can rebuild to a lower form.", "r²SCAN+rVV10": -1.18, "HSE06-D3(BJ)": -1.16, "rev-vdW-DF2": -1.0, "RPBE": -0.54, "ωB97M-V": -1.19}, {"member": "Cl", "note": "[surface] + HCl → [Ga with 1 Cl] + HF. The whole face can rebuild to a lower form.", "r²SCAN+rVV10": -0.38, "HSE06-D3(BJ)": -0.53, "rev-vdW-DF2": -0.39, "RPBE": -0.22, "ωB97M-V": -0.39}, {"member": "C₂H₅", "note": "[surface] + C₂H₆ → [Ga with 1 C₂H₅] + HF. With 1 C₂H₅, 2 of the surface's own F have gone to new sites, and that state's energy includes this, on which the methods can differ much. The whole face can rebuild to a lower form.", "r²SCAN+rVV10": 1.04, "HSE06-D3(BJ)": 0.68, "rev-vdW-DF2": 0.74, "RPBE": 0.69, "ωB97M-V": 1.0}, {"member": "H", "note": "[surface] + H₂ → [Ga with 1 H] + HF. With 1 H, 2 of the surface's own F have gone to new sites, and that state's energy includes this, on which the methods can differ much. By a learned potential, the surface with 1 H on its Ga atom and 1 F fewer is metastable by about 0.5 eV. The whole face can rebuild to a lower form.", "r²SCAN+rVV10": 0.9, "HSE06-D3(BJ)": 0.49, "rev-vdW-DF2": 0.6, "RPBE": 0.16, "ωB97M-V": 0.82}, {"member": "HCOO", "note": "[surface] + HCOOH → [Ga with 1 HCOO] + HF. The whole face can rebuild to a lower form.", "r²SCAN+rVV10": -1.06, "HSE06-D3(BJ)": -1.03, "rev-vdW-DF2": -0.89, "RPBE": -0.48, "ωB97M-V": -1.07}, {"member": "I", "note": "[surface] + HI → [Ga with 1 I] + HF. The whole face can rebuild to a lower form.", "r²SCAN+rVV10": -0.74, "HSE06-D3(BJ)": -1.01, "rev-vdW-DF2": -0.75, "RPBE": -0.49, "ωB97M-V": -0.72}, {"member": "Me₂amd", "note": "[surface] + H(Me₂amd) → [Ga with 1 Me₂amd] + HF. Me₂amd is N,N'-dimethylacetamidinate. The whole face can rebuild to a lower form.", "r²SCAN+rVV10": -1.38, "HSE06-D3(BJ)": -1.44, "rev-vdW-DF2": -1.26, "RPBE": -0.37, "ωB97M-V": -1.43}, {"member": "NH₂", "note": "[surface] + NH₃ → [Ga with 1 NH₂] + HF. The whole face can rebuild to a lower form.", "r²SCAN+rVV10": -0.44, "HSE06-D3(BJ)": -0.59, "rev-vdW-DF2": -0.53, "RPBE": -0.39, "ωB97M-V": -0.49}, {"member": "NMe₂", "note": "[surface] + HNMe₂ → [Ga with 1 NMe₂] + HF. NMe₂ is dimethylamide. The whole face can rebuild to a lower form.", "r²SCAN+rVV10": -0.48, "HSE06-D3(BJ)": -0.57, "rev-vdW-DF2": -0.56, "RPBE": 0.02, "ωB97M-V": -0.54}, {"member": "OCH₃", "note": "[surface] + CH₃OH → [Ga with 1 OCH₃] + HF. The whole face can rebuild to a lower form.", "r²SCAN+rVV10": -0.17, "HSE06-D3(BJ)": -0.22, "rev-vdW-DF2": -0.23, "RPBE": 0.04, "ωB97M-V": -0.21}, {"member": "OH", "note": "[surface] + H₂O → [Ga with 1 OH] + HF. The whole face can rebuild to a lower form.", "r²SCAN+rVV10": -0.08, "HSE06-D3(BJ)": -0.14, "rev-vdW-DF2": -0.12, "RPBE": -0.03, "ωB97M-V": -0.1}, {"member": "OiPr", "note": "[surface] + iPrOH → [Ga with 1 OiPr] + HF. OiPr is isopropoxide. The whole face can rebuild to a lower form.", "r²SCAN+rVV10": -0.5, "HSE06-D3(BJ)": -0.52, "rev-vdW-DF2": -0.49, "RPBE": 0.1, "ωB97M-V": -0.54}, {"member": "SCH₃", "note": "[surface] + CH₃SH → [Ga with 1 SCH₃] + HF. The whole face can rebuild to a lower form.", "r²SCAN+rVV10": -0.89, "HSE06-D3(BJ)": -1.1, "rev-vdW-DF2": -0.95, "RPBE": -0.54, "ωB97M-V": -0.86}, {"member": "acac", "note": "[surface] + Hacac → [Ga with 1 acac] + HF. acac is acetylacetonate. The whole face can rebuild to a lower form.", "r²SCAN+rVV10": -1.06, "HSE06-D3(BJ)": -1.08, "rev-vdW-DF2": -0.87, "RPBE": -0.1, "ωB97M-V": -1.12}, {"member": "acnac", "note": "[surface] + Hacnac → [Ga with 1 acnac] + HF. acnac is 4-iminopent-2-en-2-olate. The whole face can rebuild to a lower form.", "r²SCAN+rVV10": -1.35, "HSE06-D3(BJ)": -1.4, "rev-vdW-DF2": -1.16, "RPBE": -0.3, "ωB97M-V": -1.4}, {"member": "dmae", "note": "[surface] + Hdmae → [Ga with 1 dmae] + HF. dmae is 2-dimethylaminoethoxide. The whole face can rebuild to a lower form.", "r²SCAN+rVV10": -1.65, "HSE06-D3(BJ)": -1.62, "rev-vdW-DF2": -1.5, "RPBE": -0.43, "ωB97M-V": -1.7}, {"member": "hfac", "note": "[surface] + Hhfac → [Ga with 1 hfac] + HF. hfac is hexafluoroacetylacetonate. By a learned potential, the surface with 1 hfac on its Ga atom and 1 F fewer is metastable by about 0.4 eV. The whole face can rebuild to a lower form.", "r²SCAN+rVV10": -0.73, "HSE06-D3(BJ)": -0.59, "rev-vdW-DF2": -0.43, "RPBE": 0.51, "ωB97M-V": -0.74}, {"member": "tfac", "note": "[surface] + Htfac → [Ga with 1 tfac] + HF. tfac is trifluoroacetylacetonate. By a learned potential, the surface with 1 tfac on its Ga atom and 1 F fewer is metastable by about 0.5 eV. The whole face can rebuild to a lower form.", "r²SCAN+rVV10": -0.88, "HSE06-D3(BJ)": -0.79, "rev-vdW-DF2": -0.59, "RPBE": 0.31, "ωB97M-V": -0.93}], "agreement": {"margin": 0.03, "all methods but RPBE": {"on_each_member's_sign": {"agree": 21, "disagree": 0}, "on_each_pair's_order": {"agree": 188, "disagree": 11, "too_close_to_tell": 11}}, "all methods": {"on_each_member's_sign": {"agree": 15, "disagree": 4, "too_close_to_tell": 2}, "on_each_pair's_order": {"agree": 145, "disagree": 51, "too_close_to_tell": 14}}, "HSE06-D3(BJ) against r²SCAN+rVV10": {"on_each_member's_sign": {"agree": 21, "disagree": 0}, "on_each_pair's_order": {"agree": 191, "disagree": 6, "too_close_to_tell": 13}, "mean_difference": -0.101, "mean_absolute_difference_as_percent_of_the_mean_size": 16.1, "mean_absolute_difference_in_changes_between_members_as_percent_of_their_mean_size": 21.1}, "rev-vdW-DF2 against r²SCAN+rVV10": {"on_each_member's_sign": {"agree": 21, "disagree": 0}, "on_each_pair's_order": {"agree": 191, "disagree": 9, "too_close_to_tell": 10}, "mean_difference": 0.0257, "mean_absolute_difference_as_percent_of_the_mean_size": 17.3, "mean_absolute_difference_in_changes_between_members_as_percent_of_their_mean_size": 24.8}, "ωB97M-V against r²SCAN+rVV10": {"on_each_member's_sign": {"agree": 21, "disagree": 0}, "on_each_pair's_order": {"agree": 204, "disagree": 0, "too_close_to_tell": 6}, "mean_difference": -0.03, "mean_absolute_difference_as_percent_of_the_mean_size": 4.3, "mean_absolute_difference_in_changes_between_members_as_percent_of_their_mean_size": 4.1}, "RPBE against r²SCAN+rVV10": {"on_each_member's_sign": {"agree": 15, "disagree": 4, "too_close_to_tell": 2}, "on_each_pair's_order": {"agree": 146, "disagree": 49, "too_close_to_tell": 15}, "mean_difference": 0.444, "mean_absolute_difference_as_percent_of_the_mean_size": 71.1, "mean_absolute_difference_in_changes_between_members_as_percent_of_their_mean_size": 77.8}}}, {"quantity": "the energy for the atom to leave with its ligands, in eV", "methods_and_checks": ["A model of a step in thermal atomic layer etching. Materials and reagents are varied systematically, so this pair needn't be a known or workable etch. Each value is the energy of its equation's right side less the left, so a large positive one is a very unfavourable step. What isn't in square brackets is a gas. Each gas is the one written molecule, though some would condense or form dimers, as those of Al and Ga do strongly. Plane-wave PAW DFT, with no zero-point terms. Learned potentials proposed the structures, r²SCAN+rVV10 converged them, and any other method is a single point on those. RPBE has no dispersion term, so can put a state that dispersion binds, as it does a large adsorbed molecule, far too high. This sort missed our check against the temperatures at which chlorosilanes and TiCl₄ begin to etch fluoride powders, which tests only an order. Over 17 cases, the energy of an atom's whole removal from one flat face in r²SCAN+rVV10 put 28 of 38 like pairs (74%) in the measured order, where the mark was 75% and chance gives 50%. Those cases rest on seven slabs, and no other ligand or sort of surface was tested. With two or more ligands on the atom, one search alone can miss a far lower form. "], "members": [{"member": "Br", "note": "[Ga with 1 Br] → [vacancy] + GaF₂Br. In r²SCAN+rVV10 the vacancy can heal by 1.2 eV. The whole face can rebuild to a lower form.", "r²SCAN+rVV10": 4.99, "HSE06-D3(BJ)": 4.51, "rev-vdW-DF2": 4.02, "RPBE": 2.05, "ωB97M-V": 4.91}, {"member": "CF₃COO", "note": "[Ga with 1 CF₃COO] → [vacancy] + GaF₂(CF₃COO). In r²SCAN+rVV10 the vacancy can heal by 1.2 eV. The whole face can rebuild to a lower form.", "r²SCAN+rVV10": 5.63, "HSE06-D3(BJ)": 5.01, "rev-vdW-DF2": 4.54, "RPBE": 2.41, "ωB97M-V": 5.6}, {"member": "CH₃", "note": "[Ga with 1 CH₃] → [vacancy] + GaF₂(CH₃). With 1 CH₃, 3 of the surface's own F have gone to new sites, and that state's energy includes this, on which the methods can differ much. In r²SCAN+rVV10 the vacancy can heal by 1.2 eV. The whole face can rebuild to a lower form.", "r²SCAN+rVV10": 4.47, "HSE06-D3(BJ)": 4.11, "rev-vdW-DF2": 3.69, "RPBE": 2.13, "ωB97M-V": 4.38}, {"member": "CH₃COO", "note": "[Ga with 1 CH₃COO] → [vacancy] + GaF₂(CH₃COO). In r²SCAN+rVV10 the vacancy can heal by 1.2 eV. The whole face can rebuild to a lower form.", "r²SCAN+rVV10": 5.56, "HSE06-D3(BJ)": 4.96, "rev-vdW-DF2": 4.49, "RPBE": 2.39, "ωB97M-V": 5.53}, {"member": "Cl", "note": "[Ga with 1 Cl] → [vacancy] + GaF₂Cl. In r²SCAN+rVV10 the vacancy can heal by 1.2 eV. The whole face can rebuild to a lower form.", "r²SCAN+rVV10": 4.94, "HSE06-D3(BJ)": 4.41, "rev-vdW-DF2": 3.97, "RPBE": 2.03, "ωB97M-V": 4.86}, {"member": "C₂H₅", "note": "[Ga with 1 C₂H₅] → [vacancy] + GaF₂(C₂H₅). With 1 C₂H₅, 2 of the surface's own F have gone to new sites, and that state's energy includes this, on which the methods can differ much. In r²SCAN+rVV10 the vacancy can heal by 1.2 eV. The whole face can rebuild to a lower form.", "r²SCAN+rVV10": 4.52, "HSE06-D3(BJ)": 4.17, "rev-vdW-DF2": 3.74, "RPBE": 2.08, "ωB97M-V": 4.44}, {"member": "H", "note": "[Ga with 1 H] → [vacancy] + GaHF₂. With 1 H, 2 of the surface's own F have gone to new sites, and that state's energy includes this, on which the methods can differ much. By a learned potential, the surface with 1 H on its Ga atom and 1 F fewer is metastable by about 0.5 eV. In r²SCAN+rVV10 the vacancy can heal by 1.2 eV. The whole face can rebuild to a lower form.", "r²SCAN+rVV10": 4.39, "HSE06-D3(BJ)": 4.05, "rev-vdW-DF2": 3.64, "RPBE": 2.27, "ωB97M-V": 4.3}, {"member": "HCOO", "note": "[Ga with 1 HCOO] → [vacancy] + GaF₂(HCOO). In r²SCAN+rVV10 the vacancy can heal by 1.2 eV. The whole face can rebuild to a lower form.", "r²SCAN+rVV10": 5.56, "HSE06-D3(BJ)": 4.95, "rev-vdW-DF2": 4.49, "RPBE": 2.43, "ωB97M-V": 5.53}, {"member": "I", "note": "[Ga with 1 I] → [vacancy] + GaF₂I. In r²SCAN+rVV10 the vacancy can heal by 1.2 eV. The whole face can rebuild to a lower form.", "r²SCAN+rVV10": 5.06, "HSE06-D3(BJ)": 4.64, "rev-vdW-DF2": 4.1, "RPBE": 2.06, "ωB97M-V": 4.98}, {"member": "Me₂amd", "note": "[Ga with 1 Me₂amd] → [vacancy] + GaF₂(Me₂amd). In r²SCAN+rVV10 the vacancy can heal by 1.2 eV. The whole face can rebuild to a lower form.", "r²SCAN+rVV10": 5.61, "HSE06-D3(BJ)": 5.02, "rev-vdW-DF2": 4.57, "RPBE": 2.07, "ωB97M-V": 5.62}, {"member": "NH₂", "note": "[Ga with 1 NH₂] → [vacancy] + GaF₂(NH₂). In r²SCAN+rVV10 the vacancy can heal by 1.2 eV. The whole face can rebuild to a lower form.", "r²SCAN+rVV10": 5.67, "HSE06-D3(BJ)": 5.14, "rev-vdW-DF2": 4.73, "RPBE": 2.88, "ωB97M-V": 5.61}, {"member": "NMe₂", "note": "[Ga with 1 NMe₂] → [vacancy] + GaF₂(NMe₂). In r²SCAN+rVV10 the vacancy can heal by 1.2 eV. The whole face can rebuild to a lower form.", "r²SCAN+rVV10": 5.68, "HSE06-D3(BJ)": 5.11, "rev-vdW-DF2": 4.73, "RPBE": 2.51, "ωB97M-V": 5.66}, {"member": "OCH₃", "note": "[Ga with 1 OCH₃] → [vacancy] + GaF₂(OCH₃). In r²SCAN+rVV10 the vacancy can heal by 1.2 eV. The whole face can rebuild to a lower form.", "r²SCAN+rVV10": 5.35, "HSE06-D3(BJ)": 4.77, "rev-vdW-DF2": 4.39, "RPBE": 2.42, "ωB97M-V": 5.32}, {"member": "OH", "note": "[Ga with 1 OH] → [vacancy] + GaF₂(OH). In r²SCAN+rVV10 the vacancy can heal by 1.2 eV. The whole face can rebuild to a lower form.", "r²SCAN+rVV10": 5.22, "HSE06-D3(BJ)": 4.64, "rev-vdW-DF2": 4.25, "RPBE": 2.42, "ωB97M-V": 5.17}, {"member": "OiPr", "note": "[Ga with 1 OiPr] → [vacancy] + GaF₂(OiPr). In r²SCAN+rVV10 the vacancy can heal by 1.2 eV. The whole face can rebuild to a lower form.", "r²SCAN+rVV10": 5.59, "HSE06-D3(BJ)": 5.0, "rev-vdW-DF2": 4.57, "RPBE": 2.36, "ωB97M-V": 5.57}, {"member": "SCH₃", "note": "[Ga with 1 SCH₃] → [vacancy] + GaF₂(SCH₃). In r²SCAN+rVV10 the vacancy can heal by 1.2 eV. The whole face can rebuild to a lower form.", "r²SCAN+rVV10": 5.56, "HSE06-D3(BJ)": 5.09, "rev-vdW-DF2": 4.6, "RPBE": 2.48, "ωB97M-V": 5.48}, {"member": "acac", "note": "[Ga with 1 acac] → [vacancy] + GaF₂(acac). In r²SCAN+rVV10 the vacancy can heal by 1.2 eV. The whole face can rebuild to a lower form.", "r²SCAN+rVV10": 4.94, "HSE06-D3(BJ)": 4.36, "rev-vdW-DF2": 3.94, "RPBE": 1.58, "ωB97M-V": 4.91}, {"member": "acnac", "note": "[Ga with 1 acnac] → [vacancy] + GaF₂(acnac). In r²SCAN+rVV10 the vacancy can heal by 1.2 eV. The whole face can rebuild to a lower form.", "r²SCAN+rVV10": 5.16, "HSE06-D3(BJ)": 4.61, "rev-vdW-DF2": 4.15, "RPBE": 1.72, "ωB97M-V": 5.14}, {"member": "dmae", "note": "[Ga with 1 dmae] → [vacancy] + GaF₂(dmae). In r²SCAN+rVV10 the vacancy can heal by 1.2 eV. The whole face can rebuild to a lower form.", "r²SCAN+rVV10": 5.53, "HSE06-D3(BJ)": 4.95, "rev-vdW-DF2": 4.53, "RPBE": 2.0, "ωB97M-V": 5.54}, {"member": "hfac", "note": "[Ga with 1 hfac] → [vacancy] + GaF₂(hfac). By a learned potential, the surface with 1 hfac on its Ga atom and 1 F fewer is metastable by about 0.4 eV. In r²SCAN+rVV10 the vacancy can heal by 1.2 eV. The whole face can rebuild to a lower form.", "r²SCAN+rVV10": 4.85, "HSE06-D3(BJ)": 4.12, "rev-vdW-DF2": 3.73, "RPBE": 1.2, "ωB97M-V": 4.8}, {"member": "tfac", "note": "[Ga with 1 tfac] → [vacancy] + GaF₂(tfac). By a learned potential, the surface with 1 tfac on its Ga atom and 1 F fewer is metastable by about 0.5 eV. In r²SCAN+rVV10 the vacancy can heal by 1.2 eV. The whole face can rebuild to a lower form.", "r²SCAN+rVV10": 4.92, "HSE06-D3(BJ)": 4.23, "rev-vdW-DF2": 3.82, "RPBE": 1.33, "ωB97M-V": 4.88}], "agreement": {"margin": 0.03, "all methods but RPBE": {"on_each_member's_sign": {"agree": 21, "disagree": 0}, "on_each_pair's_order": {"agree": 180, "disagree": 8, "too_close_to_tell": 22}}, "all methods": {"on_each_member's_sign": {"agree": 21, "disagree": 0}, "on_each_pair's_order": {"agree": 125, "disagree": 52, "too_close_to_tell": 33}}, "HSE06-D3(BJ) against r²SCAN+rVV10": {"on_each_member's_sign": {"agree": 21, "disagree": 0}, "on_each_pair's_order": {"agree": 186, "disagree": 3, "too_close_to_tell": 21}, "mean_difference": -0.54, "mean_absolute_difference_as_percent_of_the_mean_size": 10.4, "mean_absolute_difference_in_changes_between_members_as_percent_of_their_mean_size": 24.2}, "rev-vdW-DF2 against r²SCAN+rVV10": {"on_each_member's_sign": {"agree": 21, "disagree": 0}, "on_each_pair's_order": {"agree": 190, "disagree": 1, "too_close_to_tell": 19}, "mean_difference": -0.977, "mean_absolute_difference_as_percent_of_the_mean_size": 18.8, "mean_absolute_difference_in_changes_between_members_as_percent_of_their_mean_size": 23.0}, "ωB97M-V against r²SCAN+rVV10": {"on_each_member's_sign": {"agree": 21, "disagree": 0}, "on_each_pair's_order": {"agree": 188, "disagree": 0, "too_close_to_tell": 22}, "mean_difference": -0.0462, "mean_absolute_difference_as_percent_of_the_mean_size": 0.9, "mean_absolute_difference_in_changes_between_members_as_percent_of_their_mean_size": 7.5}, "RPBE against r²SCAN+rVV10": {"on_each_member's_sign": {"agree": 21, "disagree": 0}, "on_each_pair's_order": {"agree": 134, "disagree": 42, "too_close_to_tell": 34}, "mean_difference": -3.07, "mean_absolute_difference_as_percent_of_the_mean_size": 59.0, "mean_absolute_difference_in_changes_between_members_as_percent_of_their_mean_size": 97.5}}}, {"quantity": "the energy of the whole removal from this site, in eV", "methods_and_checks": ["A model of a step in thermal atomic layer etching. Materials and reagents are varied systematically, so this pair needn't be a known or workable etch. Each value is the energy of its equation's right side less the left, so a large positive one is a very unfavourable step. What isn't in square brackets is a gas. Each gas is the one written molecule, though some would condense or form dimers, as those of Al and Ga do strongly. Plane-wave PAW DFT, with no zero-point terms. Learned potentials proposed the structures, r²SCAN+rVV10 converged them, and any other method is a single point on those. RPBE has no dispersion term, so can put a state that dispersion binds, as it does a large adsorbed molecule, far too high. This sort missed our check against the temperatures at which chlorosilanes and TiCl₄ begin to etch fluoride powders, which tests only an order. Over 17 cases, the energy of an atom's whole removal from one flat face in r²SCAN+rVV10 put 28 of 38 like pairs (74%) in the measured order, where the mark was 75% and chance gives 50%. Those cases rest on seven slabs, and no other ligand or sort of surface was tested. With two or more ligands on the atom, one search alone can miss a far lower form. "], "members": [{"member": "Br", "note": "[surface] + HBr → [vacancy] + GaF₂Br + HF. In r²SCAN+rVV10 the vacancy can heal by 1.2 eV. The whole face can rebuild to a lower form.", "r²SCAN+rVV10": 4.4, "HSE06-D3(BJ)": 3.72, "rev-vdW-DF2": 3.43, "RPBE": 1.66, "ωB97M-V": 4.33}, {"member": "CF₃COO", "note": "[surface] + CF₃COOH → [vacancy] + GaF₂(CF₃COO) + HF. In r²SCAN+rVV10 the vacancy can heal by 1.2 eV. The whole face can rebuild to a lower form.", "r²SCAN+rVV10": 4.62, "HSE06-D3(BJ)": 4.04, "rev-vdW-DF2": 3.72, "RPBE": 2.06, "ωB97M-V": 4.59}, {"member": "CH₃", "note": "[surface] + CH₄ → [vacancy] + GaF₂(CH₃) + HF. In r²SCAN+rVV10 the vacancy can heal by 1.2 eV. The whole face can rebuild to a lower form.", "r²SCAN+rVV10": 5.53, "HSE06-D3(BJ)": 4.81, "rev-vdW-DF2": 4.45, "RPBE": 2.71, "ωB97M-V": 5.39}, {"member": "CH₃COO", "note": "[surface] + CH₃COOH → [vacancy] + GaF₂(CH₃COO) + HF. In r²SCAN+rVV10 the vacancy can heal by 1.2 eV. The whole face can rebuild to a lower form.", "r²SCAN+rVV10": 4.39, "HSE06-D3(BJ)": 3.8, "rev-vdW-DF2": 3.49, "RPBE": 1.85, "ωB97M-V": 4.35}, {"member": "Cl", "note": "[surface] + HCl → [vacancy] + GaF₂Cl + HF. In r²SCAN+rVV10 the vacancy can heal by 1.2 eV. The whole face can rebuild to a lower form.", "r²SCAN+rVV10": 4.55, "HSE06-D3(BJ)": 3.88, "rev-vdW-DF2": 3.58, "RPBE": 1.81, "ωB97M-V": 4.48}, {"member": "C₂H₅", "note": "[surface] + C₂H₆ → [vacancy] + GaF₂(C₂H₅) + HF. In r²SCAN+rVV10 the vacancy can heal by 1.2 eV. The whole face can rebuild to a lower form.", "r²SCAN+rVV10": 5.56, "HSE06-D3(BJ)": 4.85, "rev-vdW-DF2": 4.48, "RPBE": 2.76, "ωB97M-V": 5.44}, {"member": "H", "note": "[surface] + H₂ → [vacancy] + GaHF₂ + HF. In r²SCAN+rVV10 the vacancy can heal by 1.2 eV. The whole face can rebuild to a lower form.", "r²SCAN+rVV10": 5.29, "HSE06-D3(BJ)": 4.54, "rev-vdW-DF2": 4.24, "RPBE": 2.43, "ωB97M-V": 5.12}, {"member": "HCOO", "note": "[surface] + HCOOH → [vacancy] + GaF₂(HCOO) + HF. In r²SCAN+rVV10 the vacancy can heal by 1.2 eV. The whole face can rebuild to a lower form.", "r²SCAN+rVV10": 4.5, "HSE06-D3(BJ)": 3.92, "rev-vdW-DF2": 3.6, "RPBE": 1.95, "ωB97M-V": 4.46}, {"member": "I", "note": "[surface] + HI → [vacancy] + GaF₂I + HF. In r²SCAN+rVV10 the vacancy can heal by 1.2 eV. The whole face can rebuild to a lower form.", "r²SCAN+rVV10": 4.33, "HSE06-D3(BJ)": 3.63, "rev-vdW-DF2": 3.35, "RPBE": 1.57, "ωB97M-V": 4.26}, {"member": "Me₂amd", "note": "[surface] + H(Me₂amd) → [vacancy] + GaF₂(Me₂amd) + HF. In r²SCAN+rVV10 the vacancy can heal by 1.2 eV. The whole face can rebuild to a lower form.", "r²SCAN+rVV10": 4.23, "HSE06-D3(BJ)": 3.58, "rev-vdW-DF2": 3.31, "RPBE": 1.7, "ωB97M-V": 4.18}, {"member": "NH₂", "note": "[surface] + NH₃ → [vacancy] + GaF₂(NH₂) + HF. In r²SCAN+rVV10 the vacancy can heal by 1.2 eV. The whole face can rebuild to a lower form.", "r²SCAN+rVV10": 5.23, "HSE06-D3(BJ)": 4.55, "rev-vdW-DF2": 4.21, "RPBE": 2.49, "ωB97M-V": 5.12}, {"member": "NMe₂", "note": "[surface] + HNMe₂ → [vacancy] + GaF₂(NMe₂) + HF. In r²SCAN+rVV10 the vacancy can heal by 1.2 eV. The whole face can rebuild to a lower form.", "r²SCAN+rVV10": 5.21, "HSE06-D3(BJ)": 4.54, "rev-vdW-DF2": 4.17, "RPBE": 2.53, "ωB97M-V": 5.12}, {"member": "OCH₃", "note": "[surface] + CH₃OH → [vacancy] + GaF₂(OCH₃) + HF. In r²SCAN+rVV10 the vacancy can heal by 1.2 eV. The whole face can rebuild to a lower form.", "r²SCAN+rVV10": 5.18, "HSE06-D3(BJ)": 4.55, "rev-vdW-DF2": 4.16, "RPBE": 2.46, "ωB97M-V": 5.11}, {"member": "OH", "note": "[surface] + H₂O → [vacancy] + GaF₂(OH) + HF. In r²SCAN+rVV10 the vacancy can heal by 1.2 eV. The whole face can rebuild to a lower form.", "r²SCAN+rVV10": 5.14, "HSE06-D3(BJ)": 4.5, "rev-vdW-DF2": 4.13, "RPBE": 2.39, "ωB97M-V": 5.07}, {"member": "OiPr", "note": "[surface] + iPrOH → [vacancy] + GaF₂(OiPr) + HF. In r²SCAN+rVV10 the vacancy can heal by 1.2 eV. The whole face can rebuild to a lower form.", "r²SCAN+rVV10": 5.09, "HSE06-D3(BJ)": 4.48, "rev-vdW-DF2": 4.08, "RPBE": 2.45, "ωB97M-V": 5.04}, {"member": "SCH₃", "note": "[surface] + CH₃SH → [vacancy] + GaF₂(SCH₃) + HF. In r²SCAN+rVV10 the vacancy can heal by 1.2 eV. The whole face can rebuild to a lower form.", "r²SCAN+rVV10": 4.67, "HSE06-D3(BJ)": 4.0, "rev-vdW-DF2": 3.66, "RPBE": 1.93, "ωB97M-V": 4.62}, {"member": "acac", "note": "[surface] + Hacac → [vacancy] + GaF₂(acac) + HF. In r²SCAN+rVV10 the vacancy can heal by 1.2 eV. The whole face can rebuild to a lower form.", "r²SCAN+rVV10": 3.88, "HSE06-D3(BJ)": 3.28, "rev-vdW-DF2": 3.07, "RPBE": 1.48, "ωB97M-V": 3.79}, {"member": "acnac", "note": "[surface] + Hacnac → [vacancy] + GaF₂(acnac) + HF. In r²SCAN+rVV10 the vacancy can heal by 1.2 eV. The whole face can rebuild to a lower form.", "r²SCAN+rVV10": 3.81, "HSE06-D3(BJ)": 3.2, "rev-vdW-DF2": 2.99, "RPBE": 1.42, "ωB97M-V": 3.75}, {"member": "dmae", "note": "[surface] + Hdmae → [vacancy] + GaF₂(dmae) + HF. In r²SCAN+rVV10 the vacancy can heal by 1.2 eV. The whole face can rebuild to a lower form.", "r²SCAN+rVV10": 3.87, "HSE06-D3(BJ)": 3.33, "rev-vdW-DF2": 3.03, "RPBE": 1.57, "ωB97M-V": 3.84}, {"member": "hfac", "note": "[surface] + Hhfac → [vacancy] + GaF₂(hfac) + HF. In r²SCAN+rVV10 the vacancy can heal by 1.2 eV. The whole face can rebuild to a lower form.", "r²SCAN+rVV10": 4.12, "HSE06-D3(BJ)": 3.53, "rev-vdW-DF2": 3.3, "RPBE": 1.71, "ωB97M-V": 4.07}, {"member": "tfac", "note": "[surface] + Htfac → [vacancy] + GaF₂(tfac) + HF. In r²SCAN+rVV10 the vacancy can heal by 1.2 eV. The whole face can rebuild to a lower form.", "r²SCAN+rVV10": 4.04, "HSE06-D3(BJ)": 3.44, "rev-vdW-DF2": 3.23, "RPBE": 1.64, "ωB97M-V": 3.95}], "agreement": {"margin": 0.03, "all methods but RPBE": {"on_each_member's_sign": {"agree": 21, "disagree": 0}, "on_each_pair's_order": {"agree": 196, "disagree": 3, "too_close_to_tell": 11}}, "all methods": {"on_each_member's_sign": {"agree": 21, "disagree": 0}, "on_each_pair's_order": {"agree": 185, "disagree": 13, "too_close_to_tell": 12}}, "HSE06-D3(BJ) against r²SCAN+rVV10": {"on_each_member's_sign": {"agree": 21, "disagree": 0}, "on_each_pair's_order": {"agree": 198, "disagree": 2, "too_close_to_tell": 10}, "mean_difference": -0.641, "mean_absolute_difference_as_percent_of_the_mean_size": 13.8, "mean_absolute_difference_in_changes_between_members_as_percent_of_their_mean_size": 9.7}, "rev-vdW-DF2 against r²SCAN+rVV10": {"on_each_member's_sign": {"agree": 21, "disagree": 0}, "on_each_pair's_order": {"agree": 200, "disagree": 1, "too_close_to_tell": 9}, "mean_difference": -0.95, "mean_absolute_difference_as_percent_of_the_mean_size": 20.4, "mean_absolute_difference_in_changes_between_members_as_percent_of_their_mean_size": 16.1}, "ωB97M-V against r²SCAN+rVV10": {"on_each_member's_sign": {"agree": 21, "disagree": 0}, "on_each_pair's_order": {"agree": 198, "disagree": 0, "too_close_to_tell": 12}, "mean_difference": -0.0743, "mean_absolute_difference_as_percent_of_the_mean_size": 1.6, "mean_absolute_difference_in_changes_between_members_as_percent_of_their_mean_size": 6.1}, "RPBE against r²SCAN+rVV10": {"on_each_member's_sign": {"agree": 21, "disagree": 0}, "on_each_pair's_order": {"agree": 186, "disagree": 11, "too_close_to_tell": 13}, "mean_difference": -2.62, "mean_absolute_difference_as_percent_of_the_mean_size": 56.4, "mean_absolute_difference_in_changes_between_members_as_percent_of_their_mean_size": 29.0}}}]}